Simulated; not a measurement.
{"formula": "Rb2Li3Cl5", "space_group": "Immm", "property": "band gap", "method": {"name": "HSE06, without phonons or spin–orbit coupling, but for the values that name the coupling", "program": "dft"}, "notes": ["HSE06's band edges were sought on its k-mesh, at points where the ground state's bands lie at or near their edges, and where its own levels pointed to a narrower gap. So a place that symmetry doesn't fix is usually taken from those bands, and is only rough.", "Coordinates of k are in the reciprocal axes of the conventional cell."], "values": {"band_gap_eV": 6.05, "gap_type": "indirect", "valence_top_at": "near k = (0.33, 0.47, 0)", "conduction_bottom_at": "Γ", "least_direct_gap_eV": 6.09, "least_direct_gap_at": "Γ", "band_gap_with_spin_orbit_eV": 6.05}, "structure": {"cell": {"a": 4.311, "b": 5.152, "c": 22.344}, "sites": [["Rb", "4i", 0, 0, 0.3863], ["Li", "2a", 0, 0, 0], ["Li", "4i", 0, 0, 0.2166], ["Cl", "2d", 0.5, 0, 0.5], ["Cl", "4i", 0, 0, 0.1095], ["Cl", "4j", 0.5, 0, 0.2681]], "relaxed_in": "r²SCAN", "starting_structure": "a calculated one from the Open Quantum Materials Database"}, "ground_state": {"method": "r²SCAN", "program": "dft", "energy_above_hull_meV_per_atom": 40, "band_gap_eV": 5.31, "magnetic_order": "none"}, "notes_on_the_results": {"notes": ["Spin–orbit coupling doesn't change the gap in r²SCAN on this structure, and so is taken not to change HSE06's."], "on_the_method": {"known_error": "In our tests on 19 halides to which it gave over 6 eV, HSE06 was 2 eV narrower than the measured gap on average."}}, "run_times": {"this_property": ["HSE06 single point with band energies (10 atoms, 25 k-points, bands at 6 k-points): 5 s on 16 vCPUs (AMD EPYC).", "r²SCAN+SOC single point with band energies (10 atoms, 48 k-points, with a search for the band edges over many further k-points): 12 s on 16 vCPUs (Intel Xeon).", "Together these used 4.5 vCPU-minutes.", "Of these, the runs added for a study of the band edges with spin–orbit coupling (methods run: r²SCAN+SOC) used 3.2 vCPU-minutes.", "A calculation may also rest on runs that weren't added for it."]}}